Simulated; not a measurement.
{"formula": "K4(H2P2O7)2·H2O", "space_group": "C2/c", "property": "point defect", "of": {"defect": "Fe on K's site", "site": ["K", "8f", 0.0164, 0.2233, 0.3961]}, "method": {"name": "r²SCAN supercell at one k-point, searched from several starting structures in PBEsol, corrected for its size, and set against HSE06's band edges", "program": "VASP 6.6.1, with our DFT code for the band edges and the permittivity, and pydefect 0.10.1 for the correction", "known_error": "Twenty-nine levels of Ti to Cu, nearly all in tetrahedral semiconductors, were 0.2 eV from measured ones on average, but both in gaps of over 3.5 eV were 0.8 too high; formation energies were 0.5 eV off for Schottky and Frenkel pairs, nearly all in halides, and a like calculation of neutral oxygen vacancies was 0.8 eV off."}, "notes": ["Only the nearest neighbours are listed, so longer bonds may be left out.", "The remaining notes are on the crystal's structure and ground state.", "The gap in r²SCAN is typically 20 to 30% too narrow, by our tests."], "caution": "Some of these results are doubtful; see the notes after them.", "structure": {"cell": {"a": 18.031, "b": 6.925, "c": 14.262, "beta": 121.07}, "sites": [["K", "8f", 0.0164, 0.2233, 0.3961], ["K", "8f", 0.2232, 0.4079, 0.3711], ["H", "8f", 0.0494, 0.4122, 0.7868], ["H", "8f", 0.0911, 0.2983, 0.65], ["H", "8f", 0.1461, 0.2398, 0.9665], ["P", "8f", 0.1409, 0.0937, 0.7846], ["P", "8f", 0.1697, 0.4456, 0.0939], ["O", "4e", 0, 0.5009, 0.25], ["O", "8f", 0.0828, 0.1565, 0.6608], ["O", "8f", 0.1112, 0.4856, 0.1377], ["O", "8f", 0.1142, 0.1009, 0.3003], ["O", "8f", 0.148, 0.2394, 0.0389], ["O", "8f", 0.1444, 0.2548, 0.8581], ["O", "8f", 0.1751, 0.4044, 0.5224], ["O", "8f", 0.2354, 0.0826, 0.7962]], "relaxed_in": "r²SCAN", "starting_structure": "a calculated one from the Materials Project"}, "values": {"stable_charges": null, "transition_levels": null, "formation_energy_with_fermi_level_at_valence_band_top_eV": null, "formation_energy_with_fermi_level_in_mid_gap_eV": null}, "ground_state": {"method": "r²SCAN", "program": "our DFT code", "energy_above_hull_meV_per_atom": 14, "magnetic_order": "none"}, "notes_on_the_results": {"notes": ["Charges from +3 to −1 were calculated, in a supercell of 116 atoms whose images lie 9.7 Å apart. There, at one mean-value k-point, away from Γ, VASP relaxed 25 defect structures with PBEsol, and then, with r²SCAN, the best at each charge that the defect held. A relaxation stops, often at its first step in the second functional, once it is predicted to gain under 4 meV more in the first or 8 meV in the second, and that gain is counted. One that runs out of steps may have up to 50 meV left. The size correction (after Kumagai and Oba) uses a static permittivity of 5.0 to 5.6 by axis. Of two sites it is on the one that is lowest at a charge of +1, by 0.63 eV in PBEsol. Its other charges were started only there, and on another site its levels may differ.", "The band edges are HSE06's, by our DFT code, 7.1 eV apart. Aligned by the mean electrostatic potential, HSE06's valence-band top lies 0.83 eV below r²SCAN's, and its conduction-band bottom 0.28 eV above r²SCAN's, whose gap is 6.01 eV with the supercell's settings. Unless it is said below, a deep level stays put while those edges move, so its depth changes by that edge's shift.", "The defect's levels aren't settled, since at a charge of +3 and −1 a run didn't finish or didn't settle.", "The study goes on without counting those runs of the defect, so none of the numbers below is settled. That leaves no calculated state at a charge of +3 and −1, though one there may be stable. It may lie far lower, so any formation energy below may be far too high, and any charge beyond those that were calculated is a guess. As the Fermi level rises through the gap, the defect's charge goes from +2 to +1, then 0. (+2/+1) lies 1.83 eV above the valence-band top and 5.29 eV below the conduction-band bottom. (+1/0) lies 5.37 eV above the valence-band top and 1.74 eV below the conduction-band bottom.", "At a charge of +1, with four unpaired electrons and 95% of the atoms' spin on one Fe, it has 4 O at 1.96 to 2.11 Å and 1 H at 2.60 Å, where K had 6 O at 2.70 to 3.05 Å and 2 H at 3.18 Å (of which 1 H is now 3.89 Å away and 2 O are now 3.16 to 3.57 Å away), and lies 0.9 Å off the site, and 4 O atoms have moved 0.7 to 0.8 Å towards the defect's site. At a charge of 0, with three unpaired electrons and 99% of the atoms' spin on one Fe, it has 4 O at 2.13 to 2.28 Å and 1 H at 2.69 Å, where K had 6 O at 2.70 to 3.05 Å and 2 H at 3.18 Å (of which 1 H is now 3.73 Å away and 2 O are now 3.15 to 3.53 Å away), and lies 0.8 Å off the site. At a charge of +2, with five unpaired electrons and 86% of the atoms' spin on one Fe, it has 4 O at 1.84 to 1.94 Å and 1 H at 2.50 Å, where K had 6 O at 2.70 to 3.05 Å and 2 H at 3.18 Å (of which 1 H is now 4.13 Å away and 2 O are now 3.29 to 3.73 Å away), and lies 1.1 Å off the site, and 3 O atoms have moved 1.1 to 1.2 Å towards the defect's site.", "Formation energy, not settled: 2.11 eV with the Fermi level in mid-gap (−3.28 eV at the valence-band top and 3.92 eV at the conduction-band bottom), under the conditions of growth that favour the defect most, with chemical potentials, counted from the elements at 0 K, of −1.60 eV for Fe and −2.70 eV for K, in equilibrium with H₂ gas at 1000 K and 1 bar, solid KPO₃ from the Materials Project, solid KH₂PO₄ from the Materials Project and solid KFeP₂O₇ from the Materials Project. Where the energy is below zero, the defect would form until it had moved the Fermi level. These energies put the crystal 14 meV per atom above its competing phases of other formulas, which is within the functional's error, so it is taken as level with them, which narrows the chemical potentials' range or fixes them.", "At a charge of +2 the defect can capture an electron from the conduction-band bottom, which frees 5.29 eV. Its luminescence isn't settled, since its levels aren't, so these numbers are only for information. The atoms then move, by 5.2 amu^½ Å in mass-weighted distance, and give 1.45 eV to phonons, so the emission peaks at 3.84 eV. Of that relaxation, 0.41 eV is the correction for the cell's size, mostly for the ions' polarisation beyond it. The motion and its forces are only those within the cell. By the forces that set off that motion, the phonons' mean energy is 126 meV, and so the Huang–Rhys factor is 12. That makes the band 1.01 eV wide at half its height in the cold, and 1.01 eV at 300 K. The two states' parabolas cross 2.5 eV up, which is the classical barrier to capture without light. Any error in HSE06's gap passes into these energies.", "At a charge of +3, +2, +1 and −1 at least one starting structure didn't settle, or rearranged the whole cell, and is left out. Where Fe has a partly filled d or f shell, its levels are less sure, since r²SCAN misplaces such a shell."]}, "run_times": {"this_property": ["Our DFT code, r²SCAN single point (58 atoms, 24 k-points): 20 s on 16 vCPUs (Intel Xeon).", "Our DFT code, HSE06 single point with band energies (58 atoms, 12 k-points, bands at 1 k-point): 8.8 min on 32 vCPUs (Intel Xeon).", "Our DFT code, r²SCAN single point with band energies (58 atoms, 30 k-points, bands at 4 k-points): 28 s on 16 vCPUs (Intel Xeon).", "Our DFT code, r²SCAN DFPT Γ-point phonons, permittivity and Born charges with their ground state (58 atoms, 24 k-points, further k-points of its own for the field's response): 7.4 min on 16 vCPUs (Intel Xeon).", "pydefect, finite-size charge corrections, 13 runs: 2 to 4 s each on 4 vCPUs, summing to 35 s.", "Its runs, timed or not, include those on the perfect crystal, and any on an element, but not those behind its hull of competing phases."]}}